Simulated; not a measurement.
{"formula": "Zn2TeSe", "space_group": "R3m", "property": "point defect", "of": {"defect": "Li on Zn's site", "site": ["Zn", "3a", 0, 0, 0.4894]}, "method": {"name": "HSE06 supercell at one k-point, with the atoms held where r²SCAN+rVV10 left them after a search in PBEsol, and corrected for its size", "program": "VASP 6.6.1, with our DFT code for the band gap and the permittivities, and pydefect 0.10.1 for the correction", "known_error": "Only two deep acceptors' levels were checked, which were 0.06 and 0.13 eV deeper than measured."}, "notes": ["Only the nearest neighbours are listed, so longer bonds may be left out.", "A shallow level's depth isn't the hybrid's own, since the model takes its mass and permittivity from the study in r²SCAN.", "The remaining notes are on the crystal's structure and ground state.", "Without spin–orbit coupling, a narrow gap in r²SCAN+rVV10 of a compound of Sb, Te, Hg or Tl can be too wide as well as too narrow.", "With spin–orbit coupling a gap in r²SCAN+rVV10 is usually too narrow, so it needn't be nearer the real one than the gap without."], "caution": "Some of these results are doubtful; see the notes after them.", "structure": {"cell": {"a": 4.151, "c": 20.311}, "sites": [["Zn", "3a", 0, 0, 0], ["Zn", "3a", 0, 0, 0.4894], ["Te", "3a", 0, 0, 0.6189], ["Se", "3a", 0, 0, 0.1201]], "relaxed_in": "r²SCAN+rVV10", "starting_structure": "a calculated one from the Materials Project"}, "values": {"host_band_gap_eV": 1.55, "stable_charges": [0, -1], "transition_levels": [{"charges": "0/-1", "above_valence_band_eV": 0.06, "below_conduction_band_eV": 1.48, "kind": "shallow acceptor"}]}, "ground_state": {"method": "r²SCAN+rVV10", "program": "our DFT code", "energy_above_hull_meV_per_atom": 31, "magnetic_order": "none"}, "notes_on_the_results": {"notes": ["Charges from +1 to −1 were calculated, in a supercell of 48 atoms whose images lie 11.0 Å apart. There, at one mean-value k-point, away from Γ, VASP relaxed nine defect structures with PBEsol, and then, with r²SCAN+rVV10, the best at each charge that the defect held. A relaxation stops, often at its first step in the second functional, once it is predicted to gain under 4 meV more in the first or 8 meV in the second, and that gain is counted. One that runs out of steps may have up to 50 meV left. The size correction (after Kumagai and Oba) uses a static permittivity of 10.0 to 10.2 by axis. Of two sites it is on the one that is lowest at a charge of −1, by 0.45 eV in PBEsol. Its other charges were started only there, and on another site its levels may differ.", "VASP then ran HSE06 on two of the defect's structures and on the perfect cell, with the atoms held. Those are the states that were stable in r²SCAN or might become so, and the hybrid hasn't tested any other charge. The valence-band top is the perfect cell's highest level, moved by r²SCAN's step from its k-point to the true top, and the gap of 1.5 eV is HSE06's by our DFT code. These values leave out spin–orbit coupling, which narrows the ground state's gap by 0.26 eV.", "As the Fermi level rises through the gap, the defect's charge goes from 0 to −1. (0/−1) is shallow: no deeper state of its hole was found, and a hydrogen-like model with a calculated band mass of 0.47 free-electron masses binds it by roughly 0.062 eV. No positive state was found to be stable in the gap.", "Counting from the valence-band top, the study from r²SCAN+rVV10's energies, in the same gap, has (0/−1) shallow, about 0.062 eV from the valence-band top by a hydrogen-like model.", "At a charge of −1, it has 3 Se at 2.55 Å and 1 Te at 2.71 Å, where Zn had 3 Se at 2.51 Å and 1 Te at 2.63 Å.", "In HSE06 some of the charge is in a band at a charge of 0, so that state is left out.", "These further numbers aren't settled. A state at a charge of 0 isn't counted, since some of the charge is in a band. If it is counted, then by HSE06's own states, at 0 and −1, (0/−1) lies 0.05 eV above the valence-band top. The energy of so spread a hole depends on the cell. At its one k-point, the perfect crystal's highest filled level lies 0.26 eV below the valence-band top, and the hole gains up to 0.11 eV by exchange with itself.", "The remaining notes are on the crystal's structure and ground state.", "Another structure of this formula, one from Alexandria in space group I-42d, lies 17 meV per atom below the crystal."]}, "run_times": {"this_property": ["Our DFT code, r²SCAN single point, 2 runs (4 atoms): 4 s (108 k-points) and 7 s (392 k-points) on 4 vCPUs.", "Our DFT code, r²SCAN single point with band energies, 3 runs (4 atoms): from 5 s (108 k-points, bands at 68 k-points) to 9 s (108 k-points, bands at 3 k-points) on 4 vCPUs, summing to 19 s.", "Our DFT code, HSE06 single point (4 atoms, 196 k-points): 26 s on 16 vCPUs (Intel Xeon).", "Our DFT code, r²SCAN DFPT Γ-point phonons, permittivity and Born charges with their ground state (4 atoms, 256 k-points, 864-point k-mesh for the density and further k-points of its own for the field's response): 2.5 min on 4 vCPUs (Intel Xeon Platinum 8488C).", "pydefect, finite-size charge corrections, 9 runs: 2 to 3 s each on 4 vCPUs, summing to 19 s.", "Its runs, timed or not, include those on the perfect crystal, and the semilocal search for the defect's structures."]}}